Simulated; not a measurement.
{"material": "amorphous Zr₀.₇Si₀.₃O₁.₇₁N₀.₁₉ on GaN", "family": "amorphous insulators on GaN and silicon carbide", "design": {"channel": "GaN", "host": "Zr", "guest": "Si", "share": 0.3, "nitrogen": 0.1}, "what": "one cell of amorphous Zr₀.₇Si₀.₃O₁.₇₁N₀.₁₉", "formula": "Zr25N6O63Si11", "method": "Quenched from the melt with the learned potential PET-MAD, which also gave the vibrations, and relaxed with its cell in r²SCAN (our DFT code). The gap with vibrations is from one snapshot, so its difference from the gap at rest is noisy. A gap is at Γ. It passes over one filled level for every 20 anions, and up to as many empty ones that are spread over fewer than ten atoms. The optical permittivity is from r²SCAN in VASP.", "check_against_measurements": {"summary": "Barriers for holes were compared with 18 photoemission values from three groups, mostly of simple oxides on GaN. A change of insulator within one group's values was 0.63 eV off, against 1.03 eV for predicting no change, but among the metal oxides alone it was hardly better than predicting no change. Barriers for electrons failed the same check (1.6 eV off, no better than no change), and oxynitrides, the interface's own dipole and the other properties are unchecked.", "properties": {"barrier for holes": {"bar": "missed, with an error in a change of 0.63 eV, where 0.5 was allowed and predicting no change gives 1.03", "least_change_taken_as_resolved": "0.65 eV"}}, "failed": {"barrier for electrons": "an error in a change of 1.63 eV, against a bar of 0.50 and 1.60 for predicting no change"}}, "known_limit": "Against 12 measured cases on GaN and SiC, ten of this method's conduction edges were within about 0.8 eV, as often high as low. MgO's was about 3 eV too low, and that of an oxide of Al and Ti 1.5 eV too high. So a change in the barrier for electrons between insulators was no better than predicting none.", "caveats": ["By our own rule, a cell is partly crystallised if its cations' strongest Bragg peak is over half a perfect crystal's. Glassy ones have 0.15 to 0.4 of it, and some lie between.", "The hybrid's gaps of these glasses can miss those of real films by about 2 eV either way. Silica's is 9.9 eV against a measured 8.9 (Afanas'ev and Stesmans, 2000), and MgO's barriers on GaN are 2.3 eV for holes and 0.1 for electrons, against a measured 1.2 and 2.8 (Supardan and colleagues, 2019)."], "quench_ps": 13.8, "partly_crystallised": false, "density_g_cm3": 4.354, "optical_permittivity_zz": 3.835, "gap_ev": {"r2scan": 3.782, "hse06": 4.751, "dielectric_dependent_pbe0": 5.611, "dielectric_dependent_pbe0_with_vibrations": 5.723}, "cations": {"Si": {"anions_around": 4.0, "median_bond_angstrom": 1.639}, "Zr": {"anions_around": 6.16, "median_bond_angstrom": 2.121}}, "largest_force_left_ev_angstrom": 0.041, "structure_from_learned_potential": {"lattice_angstrom": [[11.244, 0.0, 0.0], [0.0, 11.244, 0.0], [0.0, 0.0, 11.244]], "sites_fractional": [["O", 0.2253, 0.1833, 0.3761], ["O", 0.446, 0.3412, 0.9555], ["O", 0.7959, 0.0464, 0.1496], ["O", 0.5001, 0.2745, 0.7403], ["O", 0.2458, 0.3292, 0.1986], ["O", 0.4291, 0.5722, 0.9704], ["Zr", 0.5652, 0.1478, 0.627], ["Zr", 0.721, 0.6763, 0.3706], ["Zr", 0.5558, 0.6162, 0.116], ["Si", 0.2567, 0.0381, 0.9601], ["Si", 0.9872, 0.7937, 0.9868], ["Si", 0.588, 0.5253, 0.5986], ["Zr", 0.8007, 0.4378, 0.2532], ["N", 0.6707, 0.5545, 0.2494], ["O", 0.6239, 0.0158, 0.3171], ["O", 0.7797, 0.5797, 0.7877], ["Zr", 0.7545, 0.8937, 0.0629], ["N", 0.6418, 0.9569, 0.5529], ["O", 0.9942, 0.747, 0.282], ["Zr", 0.6368, 0.1522, 0.1788], ["O", 0.4227, 0.7527, 0.1365], ["O", 0.2234, 0.0987, 0.0841], ["Zr", 0.5852, 0.4211, 0.8743], ["Si", 0.0347, 0.9347, 0.606], ["O", 0.7572, 0.258, 0.2684], ["O", 0.0052, 0.4867, 0.9172], ["O", 0.2407, 0.6658, 0.8246], ["O", 0.1054, 0.8416, 0.6916], ["O", 0.4061, 0.9742, 0.5432], ["Zr", 0.0398, 0.3655, 0.0395], ["Zr", 0.3082, 0.7184, 0.9885], ["Zr", 0.1132, 0.6403, 0.2126], ["O", 0.3149, 0.9077, 0.9814], ["Zr", 0.9002, 0.2062, 0.5791], ["O", 0.5939, 0.3891, 0.5607], ["O", 0.6639, 0.535, 0.9901], ["N", 0.7972, 0.8497, 0.3726], ["O", 0.5344, 0.803, 0.4043], ["Zr", 0.3431, 0.4321, 0.0802], ["O", 0.2043, 0.3355, 0.9539], ["O", 0.3712, 0.1024, 0.8941], ["N", 0.8557, 0.5526, 0.388], ["O", 0.2805, 0.2273, 0.6548], ["Zr", 0.4996, 0.8845, 0.2391], ["O", 0.1117, 0.7669, 0.0563], ["O", 0.7846, 0.7936, 0.6893], ["O", 0.8641, 0.4448, 0.0867], ["Si", 0.5117, 0.8727, 0.535], ["O", 0.6539, 0.7804, 0.1688], ["O", 0.6966, 0.6174, 0.5653], ["Si", 0.7824, 0.2299, 0.9257], ["O", 0.5599, 0.0238, 0.7614], ["O", 0.9363, 0.927, 0.971], ["Zr", 0.1193, 0.3333, 0.3318], ["O", 0.2299, 0.5766, 0.0845], ["O", 0.4738, 0.2162, 0.1886], ["O", 0.0529, 0.4732, 0.2144], ["N", 0.9209, 0.0024, 0.68], ["O", 0.2748, 0.4217, 0.452], ["O", 0.7897, 0.0984, 0.8627], ["Zr", 0.9801, 0.0912, 0.8351], ["O", 0.4533, 0.4958, 0.1934], ["O", 0.9923, 0.234, 0.4165], ["O", 0.3421, 0.4436, 0.7349], ["O", 0.6798, 0.2318, 0.0258], ["O", 0.8195, 0.0812, 0.4345], ["Zr", 0.4022, 0.3691, 0.5759], ["Zr", 0.2839, 0.1024, 0.5255], ["Zr", 0.743, 0.9601, 0.7275], ["Zr", 0.0874, 0.6753, 0.7223], ["O", 0.995, 0.9787, 0.2893], ["O", 0.4488, 0.208, 0.4996], ["Si", 0.9299, 0.5066, 0.5106], ["Zr", 0.9118, 0.1318, 0.2749], ["O", 0.454, 0.5581, 0.5524], ["Si", 0.8059, 0.6553, 0.6704], ["O", 0.9973, 0.2249, 0.7243], ["Si", 0.7213, 0.973, 0.4216], ["O", 0.5643, 0.9841, 0.0813], ["O", 0.2216, 0.6168, 0.597], ["O", 0.0051, 0.8564, 0.4897], ["Si", 0.9486, 0.86, 0.3576], ["O", 0.1271, 0.0378, 0.5666], ["O", 0.0709, 0.4802, 0.4657], ["Zr", 0.4981, 0.9403, 0.9064], ["N", 0.9414, 0.6142, 0.6171], ["O", 0.7424, 0.3419, 0.8442], ["O", 0.8685, 0.7293, 0.0518], ["O", 0.4467, 0.7738, 0.8636], ["O", 0.735, 0.164, 0.6409], ["O", 0.2167, 0.6304, 0.3552], ["Zr", 0.3938, 0.6419, 0.7222], ["O", 0.5594, 0.5458, 0.7425], ["O", 0.9822, 0.7134, 0.8658], ["O", 0.8755, 0.3826, 0.5594], ["Zr", 0.8515, 0.5681, 0.9482], ["Zr", 0.3239, 0.2811, 0.827], ["Si", 0.2048, 0.5484, 0.4716], ["O", 0.3671, 0.989, 0.2794], ["O", 0.9256, 0.2364, 0.9644], ["O", 0.0204, 0.2493, 0.1933], ["O", 0.6806, 0.8849, 0.9016], ["O", 0.1475, 0.0485, 0.8703], ["O", 0.4728, 0.7749, 0.6322], ["Zr", 0.3167, 0.1503, 0.2219]]}, "structure_after_r2scan": {"lattice_angstrom": [[11.258, -0.07, -0.09], [-0.07, 10.941, -0.131], [-0.09, -0.131, 11.401]], "sites_fractional": [["O", 0.2235, 0.1809, 0.3728], ["O", 0.4391, 0.3275, 0.9608], ["O", 0.7864, 0.0558, 0.1396], ["O", 0.4989, 0.274, 0.7519], ["O", 0.2275, 0.3271, 0.1904], ["O", 0.4295, 0.5606, 0.9783], ["Zr", 0.5771, 0.1659, 0.6266], ["Zr", 0.718, 0.6682, 0.3982], ["Zr", 0.561, 0.6148, 0.1197], ["Si", 0.2553, 0.0258, 0.9528], ["Si", 0.9962, 0.7984, 0.9861], ["Si", 0.5979, 0.5022, 0.6173], ["Zr", 0.8088, 0.4423, 0.2572], ["N", 0.6802, 0.5663, 0.2564], ["O", 0.621, 0.0245, 0.3072], ["O", 0.785, 0.6134, 0.8037], ["Zr", 0.76, 0.8968, 0.0465], ["N", 0.6244, 0.9716, 0.5427], ["O", 0.9813, 0.7407, 0.2789], ["Zr", 0.6252, 0.1581, 0.1647], ["O", 0.4211, 0.7455, 0.1379], ["O", 0.2188, 0.0906, 0.0743], ["Zr", 0.5833, 0.402, 0.8894], ["Si", 0.0303, 0.9412, 0.5974], ["O", 0.7464, 0.2637, 0.2624], ["O", 0.0138, 0.4991, 0.9411], ["O", 0.2506, 0.665, 0.8216], ["O", 0.1287, 0.8583, 0.6626], ["O", 0.3775, 0.9514, 0.5244], ["Zr", 0.0521, 0.3685, 0.0534], ["Zr", 0.3097, 0.7055, 0.9903], ["Zr", 0.1143, 0.6478, 0.2142], ["O", 0.321, 0.8977, 0.9751], ["Zr", 0.9196, 0.1975, 0.586], ["O", 0.5971, 0.3623, 0.5724], ["O", 0.6625, 0.5287, 0.9982], ["N", 0.7826, 0.8474, 0.3713], ["O", 0.5289, 0.802, 0.397], ["Zr", 0.3485, 0.421, 0.0897], ["O", 0.2016, 0.3278, 0.9508], ["O", 0.3642, 0.0955, 0.8849], ["N", 0.8543, 0.5467, 0.4063], ["O", 0.2737, 0.2231, 0.6527], ["Zr", 0.5036, 0.8834, 0.2316], ["O", 0.1161, 0.7682, 0.0627], ["O", 0.7751, 0.8, 0.6601], ["O", 0.8647, 0.4332, 0.0923], ["Si", 0.5004, 0.8727, 0.5262], ["O", 0.6508, 0.7889, 0.1403], ["O", 0.7058, 0.5936, 0.5828], ["Si", 0.7917, 0.238, 0.9295], ["O", 0.5594, 0.0319, 0.755], ["O", 0.9402, 0.935, 0.9846], ["Zr", 0.1147, 0.3345, 0.3368], ["O", 0.2283, 0.5657, 0.0899], ["O", 0.4597, 0.2245, 0.1802], ["O", 0.046, 0.4793, 0.2266], ["N", 0.9231, 0.999, 0.6863], ["O", 0.2767, 0.426, 0.4479], ["O", 0.7925, 0.1039, 0.8636], ["Zr", 0.984, 0.0903, 0.8422], ["O", 0.4601, 0.4922, 0.1996], ["O", 0.985, 0.2439, 0.415], ["O", 0.339, 0.4417, 0.7329], ["O", 0.673, 0.2443, 0.0123], ["O", 0.814, 0.0846, 0.4345], ["Zr", 0.3914, 0.3651, 0.5766], ["Zr", 0.2732, 0.0947, 0.5221], ["Zr", 0.7385, 0.9669, 0.7206], ["Zr", 0.103, 0.6935, 0.7166], ["O", 0.9789, 0.9772, 0.2848], ["O", 0.4382, 0.197, 0.5069], ["Si", 0.9359, 0.5055, 0.5247], ["Zr", 0.898, 0.135, 0.2748], ["O", 0.4703, 0.5441, 0.5615], ["Si", 0.8121, 0.6617, 0.6775], ["O", 0.0099, 0.2255, 0.7361], ["Si", 0.7101, 0.9785, 0.4173], ["O", 0.5577, 0.9948, 0.069], ["O", 0.2374, 0.624, 0.5958], ["O", 0.9931, 0.8575, 0.4839], ["Si", 0.9337, 0.8572, 0.3535], ["O", 0.0942, 0.0656, 0.5493], ["O", 0.075, 0.4862, 0.4727], ["Zr", 0.4994, 0.9423, 0.8969], ["N", 0.9482, 0.6192, 0.6296], ["O", 0.763, 0.3614, 0.8559], ["O", 0.8755, 0.725, 0.0349], ["O", 0.458, 0.7634, 0.863], ["O", 0.7492, 0.1623, 0.647], ["O", 0.2155, 0.6418, 0.3589], ["Zr", 0.4058, 0.6418, 0.7246], ["O", 0.5669, 0.5282, 0.7559], ["O", 0.013, 0.7474, 0.8543], ["O", 0.8905, 0.3791, 0.5792], ["Zr", 0.8473, 0.5494, 0.9523], ["Zr", 0.3176, 0.2776, 0.8261], ["Si", 0.2085, 0.5571, 0.4717], ["O", 0.3661, 0.9839, 0.2637], ["O", 0.933, 0.237, 0.9716], ["O", 0.0126, 0.2486, 0.1988], ["O", 0.6829, 0.8904, 0.8879], ["O", 0.1449, 0.0227, 0.8638], ["O", 0.481, 0.7757, 0.6292], ["Zr", 0.3071, 0.145, 0.2161]]}, "run_times": ["r²SCAN and HSE06 on the channel's crystal in our DFT code (4 atoms): 11 s on 16 vCPUs (Intel Xeon).", "melt, quench and vibrations of the glass with PET-MAD, 6 runs (105 atoms): 953 to 1,936 s each on 4 vCPUs (AMD EPYC, Intel Xeon).", "r²SCAN relaxation of the glass in our DFT code, 6 runs (105 atoms): 197 to 907 s each on 16 vCPUs (AMD EPYC, Intel Xeon).", "levels of the glass in our DFT code, once with HSE06 and twice with dielectric-dependent PBE0, 6 runs (105 atoms): 199 to 550 s each on 16 vCPUs (AMD EPYC, Intel Xeon).", "melt and quench of the insulator on the channel with PET-MAD, 10 runs (284 atoms): 659 to 1,683 s each on 16 vCPUs (AMD EPYC, Intel Xeon).", "r²SCAN relaxation of the stack in our DFT code, 10 runs (374 atoms): 329 to 1,297 s each on 16 vCPUs (Intel Xeon)."]}